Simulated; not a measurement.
{"formula": "CrTi2Se6", "space_group": "C2/m", "property": "relaxed structure and formation energy", "method": {"name": "r²SCAN+rVV10", "program": "dft", "known_error": "On layered crystals in our tests, it missed measured formation enthalpies by 0.08 eV per atom and volumes by 1.9% on average. Its competing phases and elements may have used one too. Put on one zero, their energies agreed within 0.13 meV per atom in nine of ten, but about one magnetic run in fifty ended in another state."}, "notes": ["A learned potential took the relaxation's first steps, and DFT finished it. No distortion of lower symmetry was looked for, except any that an order of spins or orbitals brings, so the crystal may be unstable against one.", "The hull is built from a list of measured and predicted phases of these elements, in the same method. Most of those were relaxed by a learned potential and then loosely by DFT, which in a few left the potential's cell as it was.", "In our tests the cohesive energies of 22 transition metals missed by 0.4 eV per atom on average, and a compound carries its elements' errors in proportion.", "The states at the Fermi level are averaged over about 0.1 eV.", "A label such as Se1 counts that element's sites, in the structure's order.", "The formation energy is relative to antiferromagnetic bcc Cr, ω-Ti (lower in r²SCAN+rVV10 than its usual form) and trigonal Se.", "Our list of phases has no other structure of this formula, so none was compared.", "Without a U, r²SCAN+rVV10 can turn an insulating sulfide or selenide with moments into a metal, as r²SCAN did GaV₄S₈ in our tests, though most such metals had no gap in HSE06 either.", "r²SCAN+rVV10 can give a metal moments that are too large, or that the real one lacks, and can choose the wrong order."], "caution": "Some of these results are doubtful; see the notes after them.", "values": {"formation_energy_eV_per_atom": -1.082, "energy_above_hull_meV_per_atom": 19, "cohesive_energy_eV_per_atom": 4.39, "band_gap_eV": 0.0, "states_at_fermi_level_per_eV_per_atom": 0.23, "unenhanced_sommerfeld_coefficient_mJ_per_K2_per_mol_of_atoms": 0.53, "density_g_per_cm3": 5.2, "volume_Å3_per_atom": 22.04, "magnetic_order": "ferromagnetic", "kind_of_order_is_decided_in_this_method": false, "net_moment_μB_per_formula_unit": 2.58, "dimensions_of_bonding": 2, "is_polar": false, "nearest_neighbours_Å": {"Ti–Se": 2.49, "Cr–Se": 2.51}, "neighbours": {"Cr": "6 Se (2 at 2.51 and 4 at 2.52 Å) [CrSe₆ octahedron, angles 86 to 94°]", "Ti": "6 Se at 2.49 to 2.59 Å [TiSe₆ octahedron, angles 86 to 95°]", "Se1": "1 Cr at 2.51 Å and 2 Ti at 2.53 Å", "Se2": "3 Ti (2 at 2.55 and 1 at 2.59 Å)", "Se3": "1 Ti at 2.49 Å and 2 Cr at 2.52 Å"}, "shortest_distances_of_other_pairs_Å": {"Cr–Ti": 3.41, "Cr–Cr": 3.52, "Ti–Ti": 3.52}, "lowest_mixture_of_other_formulas": [{"formula": "TiSe2", "space_group": "P-3m1", "share_of_atoms": 0.667, "formation_energy_eV_per_atom": -1.304, "structure_is_from": "the Materials Project"}, {"formula": "Cr2Se3", "space_group": "R-3", "share_of_atoms": 0.278, "formation_energy_eV_per_atom": -0.834, "structure_is_from": "the Materials Project"}, {"formula": "Se", "share_of_atoms": 0.056}], "energy_above_that_mixture_meV_per_atom": 19}, "structure": {"cell": {"a": 16.072, "b": 3.523, "c": 7.413, "beta": 109.03}, "sites": [["Cr", "2a", 0, 0, 0], ["Ti", "4i", 0.3378, 0, 0.6732], ["Se", "4i", 0.1646, 0, 0.0827], ["Se", "4i", 0.168, 0, 0.5794], ["Se", "4i", 0.5009, 0, 0.7582]], "relaxed_in": "r²SCAN+rVV10", "before_relaxation": {"source": "a calculated one from the Alexandria database", "space_group": "C2/m", "cell": {"a": 17.116, "b": 3.521, "c": 7.942, "beta": 114.58}, "sites": [["Cr", "2a", 0, 0, 0], ["Ti", "4i", 0.3383, 0, 0.674], ["Se", "4i", 0.1596, 0, 0.092], ["Se", "4i", 0.1725, 0, 0.57], ["Se", "4i", 0.4974, 0, 0.7708]]}}, "notes_on_the_results": {"notes": ["Through its 6 Se, Cr shares edges with 2 Cr and 4 Ti. Through its 6 Se, Ti shares edges with 2 Cr and 4 Ti.", "The strongest bonds, judged by their lengths, form layers, and the shortest contact between those is Se–Se at 3.75 Å.", "The magnetic order is undecided, since the lowest states are too close to rank with confidence.", "Its electrons could fill whole bands, but these overlap the next by at least 1.26 eV."]}, "run_times": {"relaxation_and_ground_state": ["The learned potential PET-OMat, first guess at the structure, which DFT may not use (9 atoms): 8 s on 4 vCPUs (AMD EPYC).", "r²SCAN+rVV10 single point (9 atoms, 60 k-points, spin-polarised): 17 s on 4 vCPUs (AMD EPYC).", "r²SCAN+rVV10 single point, 21 runs (light settings): from 7 s (9 atoms, 240 k-points) to 85 s (36 atoms, 72 k-points, spin-polarised) on 16 vCPUs (AMD EPYC), summing to 8.7 min.", "r²SCAN+rVV10 relaxation, 6 runs (spin-polarised): from 14 s (9 atoms, 192 k-points, 2 steps) to 2.3 min (36 atoms, 160 k-points, 4 steps) on 16 vCPUs, summing to 5.6 min.", "r²SCAN+rVV10 single point with band energies (9 atoms, 640 k-points, bands at 386 k-points, spin-polarised): 44 s on 16 vCPUs (AMD EPYC).", "Together these used 4.0 vCPU-hours."]}}